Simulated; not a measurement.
{"title": "A matched pair for the selective deposition of Ru: Ru(chd)(CO)₃, with aniline as the inhibitor, on Ru(0001) and on SiO₂", "precursor": "Ru(chd)(CO)₃ [tricarbonyl(1,3-cyclohexadiene)ruthenium]", "inhibitor": "aniline", "co-reactant": "H₂ [hydrogen]", "series": ["Selective deposition: each precursor, after aniline, on two surfaces. The first is bare Ru(0001), and the second is amorphous SiO₂ with 4.1 OH per nm²", "Selective deposition: Ru(chd)(CO)₃ [tricarbonyl(1,3-cyclohexadiene)ruthenium], after each inhibitor, on two surfaces. The first is bare Ru(0001), and the second is amorphous SiO₂ with 4.1 OH per nm²"], "method": "Plane-wave PAW DFT, on periodic slabs. Learned potentials quenched any glass and proposed the poses and paths, and r²SCAN+rVV10 refined the lowest, so it gives the structures, bond lengths and charges. The other functionals' energies are single points on those structures, with hybrids only where the slab has a gap. A lower pose or path may exist, and only a few sorts of first reaction were searched. On a layer those were up to three sorts at what is left of the surface, and one attack on the inhibitor.", "known_errors": "Such calculations failed our test of whether they predict a measured selectivity. A kinetic rule, which we fixed beforehand, turned their energies into a call of growth on one surface, on the other, or with no selectivity. It was right for 22 of 50 published cases (44%), where always saying “no selectivity” is right for 25. Of the 25 selective cases it got 6 and had 3 backwards, and it called 9 of the other 25 selective. Where all the functionals agreed it was right for 19 of 38. On 24 further cases it got 11, as does that same guess. This tests the slabs, the energies and that rule together, and says nothing of any one energy's accuracy. The simpler comparisons of rates that are given here weren't tested themselves, and neither they nor the methods' agreement should be read as a forecast of whether or where a film grows. Each surface is one small, ideal patch, which is taken to stay as it is. A rate is that of the most reactive site that was found, however scarce, so a face with few such sites can seem as reactive as one with many. Steps, grain boundaries, dirt, later reactions, the precursor's decomposition in the gas and the growth of nuclei are left out, so a ratio of first steps' rates isn't a film's selectivity. This method's transition states missed our check against measurements: r²SCAN+rVV10 put 18 of 19, mostly of small molecules on silicon and metals, lower against the gas than experiments do, and was off by 0.38 eV on average (76% of their mean size, or 3.7 decades in a rate at 250 °C), and rev-vdW-DF2 by 0.30 eV (59%). A second check judged r²SCAN+rVV10's mean errors by pass marks that we fixed beforehand. Its measurements are mostly of small molecules, and its desorptions mostly of weakly bound ones, near 200 K. The 55 free-energy barriers to desorption from metals were 22% off, mostly too high, which passes, but is no better than guessing one value for all (rev-vdW-DF2 was 30% off, mostly too low, and misses). Without Au and Ag r²SCAN+rVV10's error is 32%, which would miss. The 31 on bare oxides and graphite were 18% off, which passes (rev-vdW-DF2 was 29% off, and misses). The 20 prefactors of desorption were 1.5 decades off, mostly too high, which only just passes, but is no better than guessing one value for all. The 16 free-energy barriers to a first reaction on metals were 26% off, mostly too low, which misses (rev-vdW-DF2 was 26% off, mostly too low, and misses). The 14 free-energy barriers to a layer's decomposition on metals were 51% off, mostly too high, which misses, and is no better than guessing one value for all (rev-vdW-DF2 was 50% off, and misses). The worst was four times too high, in a perfect layer that left its fragments no free site, and 3 more layers gave no value. The 10 chances that a precursor reacts at a collision were 4.2 decades off, too high in 8, which misses, and is no better than guessing one value for all (rev-vdW-DF2 was 4.0 decades off, too high in 8, and misses). About half of those references are our estimates from the dose that saturates a face, whereas the calculation is for its best site. The 12 chances that H₂ or CH₄ reacts at a collision with a metal were 1.6 decades off, too high in 12, which passes (rev-vdW-DF2 was 1.0 decades off, too high in 10, and passes). The 43 full layers' densities were 27% off, which misses. On metals the outcome was right for 42 of 43 molecules that react on heating, and 18 of 27 that leave whole, which misses. Another 5 of its slowest cases hadn't ended. No rate was checked for a precursor of Mo, Ru or Hf, on a native oxide, or for any precursor on a layer. The SiO₂ slab isn't in its lowest form. The values here count from the slab as it was prepared, unless they say otherwise.", "definitions": "Energies are electronic ones, in eV, with no zero-point term. A binding energy, a top and a reaction energy count from the surface and the molecule apart, and are negative where they lie lower. A reaction's top is its highest saddle, or what stands in for one, and its products may lie higher still. Its barrier is that top above the whole molecule's bound state, as it's given. No barrier was searched between that state and the gas or a path's start, so the desorption barrier is taken as the binding's size. A reaction's values are those of the site where its path was followed, and its product may lie lower at another. A table of the fastest reaction's rates takes each method's own fastest at each temperature. But on a layer each reaction's way in from the gas was followed too, and gives the top where it's the harder step. A layer's loss counts from the intact layer, with any co-reactant apart. It's that of one of the better-held molecules, so a weaker one may go sooner, and the last ones later. A method that has no value for it is given r²SCAN+rVV10's in the fates. Those and the uptakes are a freshly dosed layer's, before any co-reactant. A star marks what is bound to the surface, and ·H a molecule or ligand that has taken up a hydrogen.", "rates": {"about": "Rates are by transition-state theory, from each named method's energies on r²SCAN+rVV10's structures, with a value for each temperature. The spread is the range of the methods' logarithms. rev-vdW-DF2 and optB88-vdW are close kin, so their agreement shows little. Gases are ideal, with their translation, rigid rotation, symmetry number and spin. Calculated vibrations are r²SCAN+rVV10's harmonic ones, of the whole molecule and of the surface's light atoms that it engages. A small imaginary one counts as real, and any under 50 cm⁻¹ is raised to that. Estimated vibrations come from a rule of ours, which turns a gas's rigid motions into soft vibrations and is fitted to calculated ones, so their prefactors are only typical ones. On 919 calculated states, most of them outside that fit, it misses the free energy's thermal part by 12% on average (about 13-fold in a rate at 280 °C), and by far more with bulky ligands, so it's shifted to match a like calculated state where there is one. For a bulky precursor that is bonded or reacting on an insulator's layer, that shift instead comes from fits of ours to how tightly its structure is held, made on about 4,000 calculated states. With each face left out in turn, they miss those states' thermal part by 5% on average (about threefold in a rate at 250 °C). They're less sure in the most crowded states, and at a top that is no saddle. On a conductor's layer the same fits are used, and are less sure, since they were made on insulators. They're corrected there by half of their mean miss on the clean face, for that precursor or else for others. Every site is taken to cover 0.2 nm², to match the calculated one, to ignore its neighbours and to trap each molecule that strikes it while it's empty. Desorption follows from that by detailed balance. “At once” marks a constant over kT/h, about 10¹³ s⁻¹, where this theory fails and no spread is given. A reaction's rate is how fast an unreacted site is converted for good, if that were its only reaction. A product can fall back until its by-product leaves, or until a further step uses it up, which is assumed to take a second. Only the time that a site spends unreacted is counted, so a rate can exceed that step's. A reaction with no barrier, whose product lies below the bound molecule, is taken straight from the gas, with no wait as that molecule, so its rate is an upper limit. A layer's group that leaves as a molecule counts as lost only once it's in the gas. An H atom that splits off an arriving molecule on a metal is assumed not to return. The rate includes the wait for a molecule, so it can't exceed the collisions, and methods that all reach that limit may still differ on the barrier. Tunnelling, other conformers and a weakly bound molecule's free gliding are left out, so the spread isn't the whole error. These are single steps on an ideal face, and not rates of growth.", "celsius": [150, 250, 350], "pressures_Pa": {"precursor": 10, "inhibitor": 100, "co-reactant": 100}}, "surfaces": {"Ru(0001)": {"is": "bare Ru(0001)", "work_function_eV": {"r²SCAN+rVV10": 5.15}}, "SiO₂": {"is": "amorphous SiO₂ with 4.1 OH per nm²", "note": "This is one patch of 1.5 nm² of one glass, whose sites differ from each other and from other patches'. It has strained small rings, and hollows about 5 Å deep.", "slab's_band_edges_from_the_vacuum_eV": {"r²SCAN+rVV10": {"highest_filled": -8.15, "lowest_empty": -1.93}, "HSE06-D3(BJ)": {"highest_filled": -9.09, "lowest_empty": -1.75}}}}, "precursor_on_the_clean_surfaces": {"Ru(0001)": {"cell": "1.01 nm², 64 atoms before the gas, 3×3 k-points and 540 eV", "whole_molecule": {"held_by": "9 bonds between its C and the face's Ru, 3 bonds between its O and the face's Ru and 3 bonds between its Ru and the face's Ru", "shortest_distances_Å": {"its C to the face's Ru": 2.13, "its O to the face's Ru": 2.13, "its Ru to the face's Ru": 2.76}, "its_most_stretched_bond": "C–O, by 9%", "bader_charge_of_the_bound_molecule_e": -1.49, "binding_energy_eV": {"r²SCAN+rVV10": -4.23, "rev-vdW-DF2": -3.58, "optB88-vdW": -3.28, "spread": "0.95 eV (22%)"}, "vibrations": "calculated", "desorption": {"log10_prefactor_per_second_at_250_C": 20.9, "log10_rate_constant_per_second": {"r²SCAN+rVV10": [-29.4, -19.8, -13.3], "rev-vdW-DF2": [-21.7, -13.5, -8.0], "optB88-vdW": [-18.2, -10.7, -5.6], "spread": [11.2, 9.1, 7.7]}}}, "fastest_reaction_by_r²SCAN+rVV10_at_250_C": {"equation": "Ru(chd)(CO)₃ → Ru(chd)(CO)₂* + CO*", "doubts": ["Some of these results are doubtful; see the notes after them."], "sort": "scission of its Ru–CO bond", "lengths_at_its_top_Å": {"Ru–C, parting": 2.95}, "bader_charge_of_the_gas's_atoms_at_its_end_e": -1.12, "reaction_energy_eV": {"r²SCAN+rVV10": -4.79, "rev-vdW-DF2": -4.15, "optB88-vdW": -3.99, "spread": "0.80 eV (17%)"}, "vibrations": "calculated", "log10_prefactor_per_second_at_250_C": 13.0, "notes_on_the_results": {"doubts": ["Its reaction energy is that of a lower form of the product, to which no way was calculated."]}}, "other_reactions": [{"equation": "Ru(chd)(CO)₃ → C₉H₇O₃Ru* + H*, by C–H scission", "doubts": ["Some of these results are doubtful; see the notes after them."], "r²SCAN+rVV10": {"reaction_energy_eV": -3.67}, "notes_on_the_results": {"doubts": ["Another proposed path, which might be lower, came to nothing in DFT."]}}]}, "SiO₂": {"cell": "1.45 nm², 101 atoms before the gas, 1×1 k-points and 540 eV", "whole_molecule": {"held_by": "2 hydrogen bonds between its O and the face's H", "shortest_distances_Å": {"its O to the face's H": 1.79}, "bader_charge_of_the_bound_molecule_e": 0.03, "binding_energy_eV": {"r²SCAN+rVV10": -0.96, "rev-vdW-DF2": -0.81, "optB88-vdW": -1.17, "HSE06-D3(BJ)": -1.04, "ωB97M-V": -0.96, "spread": "0.36 eV (37%)"}, "vibrations": "calculated", "desorption": {"log10_prefactor_per_second_at_250_C": 19.0, "log10_rate_constant_per_second": {"r²SCAN+rVV10": [8.9, 10.8, 12.1], "rev-vdW-DF2": [10.7, 12.3, "at once"], "optB88-vdW": [6.4, 8.8, 10.4], "HSE06-D3(BJ)": [7.9, 10.1, 11.5], "ωB97M-V": [8.9, 10.8, 12.1], "spread": [4.3, 3.5, null]}}}, "fastest_reaction_by_r²SCAN+rVV10_at_250_C": {"equation": "Ru(chd)(CO)₃ → Ru(chd)(CO)₂* + CO", "doubts": ["Some of these results are doubtful; see the notes after them."], "sort": "loss of its CO to the gas", "lengths_at_its_top_Å": {"Ru–C, parting": 3.04, "Ru–O, forming": 2.7}, "reaction_energy_with_the_by_product_in_the_gas_eV": {"r²SCAN+rVV10": 0.91, "rev-vdW-DF2": 0.96, "optB88-vdW": 0.65, "HSE06-D3(BJ)": 0.76, "ωB97M-V": 0.55, "spread": "0.41 eV (45%)"}, "the_same_with_the_product_settled_to_a_lower_form_which_the_rates_do_not_use_eV": {"r²SCAN+rVV10": 0.72, "rev-vdW-DF2": 0.78, "optB88-vdW": 0.41, "HSE06-D3(BJ)": 0.58, "ωB97M-V": 0.39, "spread": "0.39 eV (54%)"}, "desorption_barrier_of_the_by_product_eV": {"r²SCAN+rVV10": 0.13, "rev-vdW-DF2": 0.11, "optB88-vdW": 0.16, "HSE06-D3(BJ)": 0.14, "ωB97M-V": 0.12, "spread": "0.05 eV (38%)"}, "vibrations": "calculated and estimated", "log10_prefactor_per_second_at_250_C": 14.9, "notes_on_the_results": {"doubts": ["Another proposed path, which might be lower, came to nothing in DFT."]}}, "other_reactions": [{"equation": "O–H* + Ru(chd)(CO)₃ → O–Ru(CO)₃(chd·H)*", "doubts": ["Its top is the highest structure on the lowest way through all that DFT's search calculated, and may be no true saddle."], "r²SCAN+rVV10": {"reaction_energy_eV": -0.69}, "notes_on_the_results": {"doubts": ["At 250 °C its product mostly falls back."]}}]}}, "inhibitor_on_the_clean_surfaces": {"Ru(0001)": {"cell": "1.01 nm², 64 atoms before the gas, 3×3 k-points and 510 eV", "whole_molecule": {"held_by": "3 bonds between its C and the face's Ru and 1 bond between its N and the face's Ru", "shortest_distances_Å": {"its C to the face's Ru": 2.15, "its N to the face's Ru": 2.21}, "its_most_stretched_bond": "C–C, by 4%", "bader_charge_of_the_bound_molecule_e": -0.29, "binding_energy_eV": {"r²SCAN+rVV10": -3.48, "rev-vdW-DF2": -3.03, "optB88-vdW": -2.75, "spread": "0.73 eV (21%)"}, "vibrations": "calculated", "desorption": {"log10_prefactor_per_second_at_250_C": 19.0, "log10_rate_constant_per_second": {"r²SCAN+rVV10": [-22.2, -14.3, -8.9], "rev-vdW-DF2": [-16.8, -10.0, -5.3], "optB88-vdW": [-13.5, -7.2, -3.0], "spread": [8.7, 7.1, 5.9]}}}, "fastest_reaction_by_r²SCAN+rVV10_at_250_C": {"equation": "aniline → NHPh* + H*, by N–H scission", "doubts": ["Some of these results are doubtful; see the notes after them."], "sort": "scission of its N–H bond", "lengths_at_its_top_Å": {"N–H, parting": 1.45}, "bader_charge_of_the_gas's_atoms_at_its_end_e": -1.01, "reaction_energy_eV": {"r²SCAN+rVV10": -3.47, "rev-vdW-DF2": -3.03, "optB88-vdW": -2.73, "spread": "0.74 eV (21%)"}, "vibrations": "calculated and estimated", "log10_prefactor_per_second_at_250_C": 13.3, "notes_on_the_results": {"doubts": ["By r²SCAN+rVV10 at 250 °C its H could return within a second, so its rate holds only if that H is carried off.", "Its reaction energy is that of a lower form of the product, to which no way was calculated."]}}, "other_reactions": [{"equation": "aniline → C₆H₆N* + H*, by C–H scission", "r²SCAN+rVV10": {"reaction_energy_eV": -3.14}}]}, "SiO₂": {"cell": "1.45 nm², 101 atoms before the gas, 1×1 k-points and 540 eV", "whole_molecule": {"held_by": "1 hydrogen bond between its N and the face's H", "shortest_distances_Å": {"its N to the face's H": 1.73}, "bader_charge_of_the_bound_molecule_e": 0.11, "binding_energy_eV": {"r²SCAN+rVV10": -1.13, "rev-vdW-DF2": -1.03, "optB88-vdW": -1.3, "HSE06-D3(BJ)": -1.16, "ωB97M-V": -1.17, "spread": "0.27 eV (24%)"}, "vibrations": "calculated", "desorption": {"log10_prefactor_per_second_at_250_C": 17.4, "log10_rate_constant_per_second": {"r²SCAN+rVV10": [5.1, 7.5, 9.0], "rev-vdW-DF2": [6.3, 8.5, 9.9], "optB88-vdW": [3.1, 5.8, 7.7], "HSE06-D3(BJ)": [4.7, 7.2, 8.8], "ωB97M-V": [4.7, 7.1, 8.7], "spread": [3.2, 2.7, 2.2]}}}, "fastest_reaction_by_r²SCAN+rVV10_at_250_C": {"equation": "OH* + aniline → NHPh* + H₂O", "doubts": ["Some of these results are doubtful; see the notes after them."], "sort": "condensation of its N–H with the face's O–H group", "lengths_at_its_top_Å": {"N–H, parting": 1.34, "O–H, parting": 1.34, "Si–N, forming": 1.85, "H–O, forming": 1.18}, "desorption_barrier_of_the_by_product_eV": {"r²SCAN+rVV10": 0.5, "rev-vdW-DF2": 0.38, "optB88-vdW": 0.46, "HSE06-D3(BJ)": 0.39, "ωB97M-V": 0.47, "spread": "0.12 eV (24%)"}, "vibrations": "calculated", "log10_prefactor_per_second_at_250_C": 11.8, "notes_on_the_results": {"doubts": ["An approximate top stands in for its transition state, so its rate is rough.", "Its top is a saddle that a separate search of ours found, and wasn't converged again here."]}}, "other_reactions": [{"equation": "aniline → NHPh* + H*, by N–H scission, opening one of the face's Si–O bonds", "r²SCAN+rVV10": {"reaction_energy_eV": -0.46}, "notes_on_the_results": {"doubts": ["At 250 °C its product mostly falls back."]}}]}}, "inhibitor_layers": {"Ru(0001)": {"form": "a layer of C₆H₆N from aniline, held by N–Ru and C–Ru bonds (aniline → C₆H₆N* + ½ H₂)", "molecules_in_the_cell": 3, "molecules_per_nm2": 1.9, "height_Å": 2.6, "bonds_to_the_face": {"N–Ru": {"for_each_molecule": 1.0, "mean_Å": 2.14}, "C–Ru": {"for_each_molecule": 4.7, "mean_Å": 2.28}}, "share_of_the_face_hidden_from_above": 0.74, "widest_opening_from_above_Å": 3.6, "widest_opening_with_one_missing_Å": 6.8, "energy_of_adding_the_first_eV": {"r²SCAN+rVV10": -2.85, "rev-vdW-DF2": -2.47, "optB88-vdW": -2.26, "spread": "0.59 eV (21%)"}, "loss_by_H₂": {"equation": "C₆H₆N* + H₂ → aniline + H*", "doubts": ["Some of these results are doubtful; see the notes after them."], "note": "In r²SCAN+rVV10 its top is crossed far faster than this, and the rate is set by the escape of what leaves.", "reaction_energy_with_the_by_product_adsorbed_eV": {"rev-vdW-DF2": -0.86, "optB88-vdW": -0.77}, "reaction_energy_with_the_by_product_in_the_gas_eV": {"r²SCAN+rVV10": 1.84, "rev-vdW-DF2": 1.58, "optB88-vdW": 1.45, "spread": "0.39 eV (21%)"}, "vibrations": "calculated", "log10_rate_per_molecule_per_second": {"r²SCAN+rVV10": [-14.5, -9.3, -6.3], "rev-vdW-DF2": [-10.7, -6.8, -4.2], "optB88-vdW": [-9.2, -5.6, -3.2], "spread": [5.3, 3.7, 3.1]}, "notes_on_the_results": {"doubts": ["The layer is crowded, in that its weakest molecule gains 0.5 eV less than a lone one in r²SCAN+rVV10. Any one molecule's loss can relieve that, so a fast loss may only thin the layer."]}}}, "SiO₂": {"form": "a layer of C₆H₆N from aniline, held by N–Si bonds, in place of some of the face's OH (aniline + OH* → C₆H₆N* + H₂O)", "molecules_in_the_cell": 5, "molecules_per_nm2": 3.4, "height_Å": 3.9, "bonds_to_the_face": {"N–Si": {"mean_Å": 1.7}}, "hydrogen_bonds": {"the face's O–H to its N": {"for_each_molecule": 0.2, "mean_Å": 1.78}, "its N–H to the face's O": {"for_each_molecule": 0.2, "mean_Å": 2.17}}, "share_of_the_face_hidden_from_above": 0.81, "widest_opening_from_above_Å": 3.2, "widest_opening_with_one_missing_Å": 4.3, "energy_of_adding_the_first_eV": {"r²SCAN+rVV10": 0.11, "rev-vdW-DF2": 0.12, "optB88-vdW": -0.07, "HSE06-D3(BJ)": -0.05, "ωB97M-V": 0.0, "spread": "0.19 eV (173%)"}, "notes_on_the_results": {"doubts": ["By r²SCAN+rVV10 this form wouldn't be taken up in 100 s at 100 Pa and then stay for a second, between 100 and 300 °C, so the layer may not form.", "At 200 °C, with the inhibitor at 100 Pa and what it gives off at 0.1 Pa, this layer's free energy is about 0.4 eV a cell above that of a layer of 1 molecule, by r²SCAN+rVV10 and a lone molecule's thermal terms. So it would fill only with more of the inhibitor, or less of that gas."]}}}, "precursor_on_a_full_layer": {"Ru(0001)": {"cell": "1.57 nm², with 139 atoms in the slab and its layer, 2×2 k-points and a cutoff of 540 eV", "not_searched": ["No further reaction was searched, since in the learned potential the precursor reacts freely with the face itself."], "whole_molecule": {"held_by": "no bond or hydrogen bond, going by distances", "shortest_distances_Å": {"its H to the face's Ru": 2.45}, "height_of_its_Ru_above_the_undisturbed_layer's_highest_heavy_atom_Å": 2.9, "bader_charge_of_the_bound_molecule_e": -0.08, "binding_energy_eV": {"r²SCAN+rVV10": -0.92, "rev-vdW-DF2": -0.74, "optB88-vdW": -0.96, "spread": "0.22 eV (24%)"}, "vibrations": "estimated", "desorption": {"log10_prefactor_per_second_at_250_C": 18.1, "log10_rate_constant_per_second": {"r²SCAN+rVV10": [8.4, 10.3, 11.5], "rev-vdW-DF2": [10.6, 12.1, 13.0], "optB88-vdW": [7.9, 9.9, 11.2], "spread": [2.7, 2.2, 1.8]}}}, "other_reactions": [{"equation": "Ru(chd)(CO)₃ → its products* (Ru–C parted)", "doubts": ["Some of these results are doubtful; see the notes after them."], "r²SCAN+rVV10": {"reaction_energy_eV": -3.8}, "notes_on_the_results": {"doubts": ["No barrier was found.", "That nothing hinders its way from the gas is the learned potential's finding alone."]}}]}, "SiO₂": "It wasn't calculated, since this layer isn't shown to stay at any of these temperatures, by any of the methods."}, "precursor_on_a_layer_with_one_molecule_missing": {"Ru(0001)": {"cell": "1.57 nm², with 126 atoms in the slab and its layer, 2×2 k-points and a cutoff of 540 eV", "not_searched": ["No further reaction was searched, since in the learned potential the precursor reacts freely with the face itself."], "whole_molecule": {"held_by": "bonding of its C to the face's Ru, bonding of its Ru to the face's Ru, bonding of its O to the face's Ru and hydrogen bonding of its O to an inhibitor's H", "shortest_distances_Å": {"its Ru to the face's Ru": 2.64, "its C to the face's Ru": 2.01}, "height_of_its_Ru_above_the_undisturbed_layer's_highest_heavy_atom_Å": 0.1, "bader_charge_of_the_bound_molecule_e": -1.7, "binding_energy_eV": {"r²SCAN+rVV10": -4.49, "rev-vdW-DF2": -3.84, "optB88-vdW": -3.6, "spread": "0.89 eV (20%)"}, "vibrations": "estimated", "desorption": {"log10_prefactor_per_second_at_250_C": 20.8, "log10_rate_constant_per_second": {"r²SCAN+rVV10": [-31.8, -21.7, -14.9], "rev-vdW-DF2": [-24.1, -15.5, -9.7], "optB88-vdW": [-21.2, -13.2, -7.8], "spread": [10.6, 8.5, 7.1]}}}, "fastest_reaction_by_r²SCAN+rVV10_at_250_C": {"equation": "Ru(chd)(CO)₃ → Ru(chd)(CO)₂* + CO*", "sort": "scission of its Ru–CO bond", "lengths_at_its_top_Å": {"Ru–C, parting": 2.65}, "reaction_energy_eV": {"r²SCAN+rVV10": -4.88, "rev-vdW-DF2": -4.27, "optB88-vdW": -4.07, "spread": "0.81 eV (17%)"}, "vibrations": "estimated", "log10_prefactor_per_second_at_250_C": 12.9}}, "SiO₂": "It wasn't calculated, since this layer isn't shown to stay at any of these temperatures, by any of the methods."}, "comparison": {"about": "These are calculated steps on ideal slabs, and no forecast of whether or where a film grows, even where the methods agree. A rule that we built on such steps called 22 of 50 published cases of selective deposition rightly (44%), where always saying “no selectivity” gets 25. What follows comes from the same states as the rates above. The precursor's uptake is how often an empty site gains it for at least a second. Where the bound molecule stays that long, every collision is assumed to count, less any that a calculated saddle before that state turns back. Otherwise it's the collisions times the chance of its likeliest reaction that leaves its central atom there. It has a range where a product can fall back or carry that atom off, or where the whole molecule, if it ignored its neighbours, would fill most sites but leaves within a second, as the further step that uses that state up takes a second or no time. Where r²SCAN+rVV10 has a by-product leave within that second, its calculated exit is the further step, and gives no range. By our own criterion the inhibitor stays where a lone molecule takes the layer's form within 100 s at 100 Pa, and then can't return to the gas within a second. A form that loses an H to a metal, or an acidic one to a bare metallic nitride's N or a metal's adsorbed O (whose hop to the metal is assumed), stays instead unless it's over 0.2 eV uphill in free energy, with that H adsorbed or gone as H₂ at 0.1 Pa, and always where we lack the H's energy. The layer is then taken to be complete, unless heat removes one of its molecules, or takes one over the top of a scission on a metal (other than a β hydrogen's), within a second, which may only thin it, and the precursor then has no rate. Nor has it where a form that wouldn't last crosses such a top, or loses one of two fragments other than H, sooner than it returns to the gas. Otherwise, where no form stays the surface is taken to be clean, though a few molecules may still break there, and where only another form does, whose layer wasn't calculated, the precursor has no rate. A layer is full by our own cut-off on what a further molecule gains, and a missing molecule's site is as it was before the inhibitor came. Further bonds, cross-links and reactions of a molecule's leftover ligands are left out, and only a few sorts of loss were searched. A form that has given off a by-product is assumed not to return, though on a hydroxylated oxide it might, by taking a neighbouring OH's proton.", "the_inhibitor's_fate": {"Ru(0001)": {"note": "These leave out its decomposition, which has no calculated rate.", "r²SCAN+rVV10": ["stays unless it decomposes", "stays unless it decomposes", "stays unless it decomposes"], "rev-vdW-DF2": ["stays unless it decomposes", "stays unless it decomposes", "stays unless it decomposes"], "optB88-vdW": ["stays unless it decomposes", "stays unless it decomposes", "stays unless it decomposes"]}, "SiO₂": {"r²SCAN+rVV10": ["reacts too slowly to stay", "reacts too slowly to stay", "reacts too slowly to stay"], "rev-vdW-DF2": ["reacts too slowly to stay", "reacts too slowly to stay", "reacts too slowly to stay"], "optB88-vdW": ["reacts too slowly to stay", "reacts too slowly to stay", "reacts too slowly to stay"], "HSE06-D3(BJ)": ["reacts too slowly to stay", "reacts too slowly to stay", "reacts too slowly to stay"], "ωB97M-V": ["reacts too slowly to stay", "reacts too slowly to stay", "reacts too slowly to stay"]}}, "log10_of_the_precursor's_uptake_on_Ru(0001)_over_that_on_SiO₂": {"without the inhibitor": {"r²SCAN+rVV10": ["4.6 to 12.4", "4.8 to 13.5", "4.9 to 12.0"], "rev-vdW-DF2": ["5.1 to 14.5", "5.2 to 14.6", "5.3 to 12.9"], "optB88-vdW": ["1.5 to 10.0", "2.3 to 10.7", "2.8 to 9.7"], "spread": [4.5, 3.9, 3.2]}}, "at_250_C": {"the inhibitor": "By r²SCAN+rVV10, on Ru(0001) the inhibitor stays unless it decomposes, and on SiO₂ it reacts too slowly to stay. On Ru(0001) one more molecule would still lower the free energy, by about 0.2 eV, so a real layer may be denser, and may block better. On Ru(0001) no rate is given for the layer's loss by heat. On SiO₂ the inhibitor would react in about 10^4.9 s, so a longer dose or a slightly lower barrier would leave some of it. On SiO₂ the inhibitor's own barrier is rough, as its top is no saddle. The film's own surface is like Ru(0001), so in this model further doses of the inhibitor would fare on the film as they do there.", "without the inhibitor": "By r²SCAN+rVV10, on Ru(0001) the precursor binds by 4.2 eV and stays, and is assumed to be taken up at every collision, which is an upper limit, as any barrier on its way in is left out. On SiO₂ the precursor is taken up by reacting (Ru(chd)(CO)₃ → Ru(chd)(CO)₂* + CO), at about 10^-9 s⁻¹, or at very roughly 10^-1 s⁻¹ if the product of another path (O–H* + Ru(chd)(CO)₃ → O–Ru(CO)₃(chd·H)*), which can fall back, is used up at once. On SiO₂ that reaction may have an easier way than the one that is given, so the rate may be too low. Its calculated uptake is at least tenfold faster on Ru(0001) by all 3 methods."}}, "run_times": {"about": "Measured hours of all the calculations that this pair draws on, most of which other records share. A card is a GPU.", "programs": ["dft", "dft", "PET-MAD-S 1.6.0", "dft-python", "simple-dftd3 1.7"], "r²SCAN+rVV10": {"core_hours": 1252.33}, "rev-vdW-DF2": {"core_hours": 140.88}, "optB88-vdW": {"core_hours": 168.83}, "HSE06-D3(BJ)": {"core_hours": 3.48, "card_hours": 0.14}, "ωB97M-V": {"core_hours": 15.99, "card_hours": 0.27}, "searches, and other runs": {"core_hours": 437.66, "card_hours": 0.24}}}